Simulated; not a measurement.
{"formula": "BaIr", "space_group": "P6_3/mmc", "property": "plasma frequency and Fermi velocity", "method": {"name": "r²SCAN", "program": "The DFT code and BoltzTraP2 26.3.1", "known_error": "In our tests on 28 metals, its plasma frequencies missed the measured ones by 13% in the median and were mostly too high, most of all in the magnets Fe and FeSn, at 1.7 and 2.6 times the measured."}, "notes": ["BoltzTraP2 interpolated the bands from 330 irreducible k-points. The sums over the Fermi surface are at 300 K, without spin–orbit coupling. The plasma frequency is Drude's, unscreened. All electrons are taken to have one mean free path λ, which isn't calculated. Correlations that make electrons heavier are left out."], "caution": "Some of these results are doubtful; see the notes after them.", "structure": {"cell": {"a": 5.371, "c": 4.854}, "sites": [["Ba", "2c", "1/3", "2/3", 0.25], ["Ir", "2a", 0, 0, 0]], "relaxed_in": "r²SCAN", "starting_structure": "a calculated one from the Alexandria database"}, "values": {"plasma_frequency_eV": 4.91, "rms_fermi_velocity_1e5_m_per_s": 8.07, "resistivity_times_mean_free_path_1e-16_ohm_m2": 19.4, "lowest_plasma_frequency_eV": 1.72, "highest_plasma_frequency_eV": 8.16, "resistivity_times_mean_free_path_along_best_axis_1e-16_ohm_m2": 7.74, "resistivity_times_mean_free_path_along_worst_axis_1e-16_ohm_m2": 79.4}, "ground_state": {"method": "r²SCAN", "program": "dft", "energy_above_hull_meV_per_atom": 7, "magnetic_order": "none"}, "notes_on_the_results": {"notes": ["The plasma frequency is 1.72 eV in the ab plane and 8.16 along c, with a root mean square of 4.91. On their own k-mesh, these sums have 0.43 states per eV and atom at the Fermi level.", "The resistivity times λ is 79.4 × 10⁻¹⁶ Ω m² in the ab plane and 7.74 along c, with a harmonic mean of 19.4.", "Its free electrons move almost only along one direction. Such a metal often opens a gap by a Peierls distortion, which needs a larger cell or less symmetry than the relaxation allows."]}, "run_times": {"this_property": ["r²SCAN single point with band energies, 5 runs (4 atoms, 8×8×8 k-mesh): from 11 s (bands at 72 k-points) to 21 s (bands at 320 k-points) on 4 vCPUs (AMD EPYC), summing to 72 s.", "BoltzTraP2, band interpolation and Boltzmann transport, 3 runs (4 atoms, 3 bands): from 7 s (72 irreducible k-points) to 7 s (330 irreducible k-points) on 4 vCPUs (AMD EPYC), summing to 21 s.", "Together these used 6.2 vCPU-minutes."]}}